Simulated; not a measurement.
{"formula": "ZnTe", "space_group": "P6_3mc", "property": "point defect", "of": {"defect": "Li on Zn's site"}, "method": {"name": "r²SCAN+rVV10 supercell at one k-point, searched from several starting structures in PBEsol, corrected for its size, and set against HSE06's band edges", "program": "VASP 6.6.1, with our DFT code for the band edges and the permittivity, and pydefect 0.10.1 for the correction", "known_error": "Twenty-four acceptors' levels were 0.26 eV from measured ones on average, and mostly too deep; formation energies were 0.5 eV off for Schottky and Frenkel pairs, nearly all in halides, and a like calculation of neutral oxygen vacancies was 0.8 eV off."}, "notes": ["Charges from +1 to −1 were calculated, in a supercell of 48 atoms whose images lie 11.1 Å apart. There, at one mean-value k-point, away from Γ, VASP relaxed eight defect structures with PBEsol, and then, with r²SCAN+rVV10, the best at each charge that the defect held. A relaxation stops, often at its first step in the second functional, once it is predicted to gain under 4 meV more in the first or 8 meV in the second, and that gain is counted. One that runs out of steps may have up to 50 meV left. The size correction (after Kumagai and Oba) uses a static permittivity of 9.8 to 10.3 by axis.", "Only the nearest neighbours are listed, so longer bonds may be left out.", "The remaining notes are on the crystal's structure and ground state.", "A real form can lie above another if it is made at high pressure or temperature. DFT can also misrank two forms, as r²SCAN puts rutile above anatase, and hcp Co above bcc.", "The gap in r²SCAN+rVV10 is typically 20 to 30% too narrow, by our tests.", "With spin–orbit coupling a gap in r²SCAN+rVV10 is usually too narrow, so it needn't be nearer the real one than the gap without."], "values": {"host_band_gap_eV": 2.34, "stable_charges": [0, -1], "transition_levels": [{"charges": "0/-1", "above_valence_band_eV": 0.09, "below_conduction_band_eV": 2.26, "kind": "shallow acceptor"}], "formation_energy_with_fermi_level_at_valence_band_top_eV": {"0": 0.83, "-1": 0.92}, "formation_energy_with_fermi_level_in_mid_gap_eV": -0.26, "growth_for_these_energies": {"favours_the_defect": "most", "chemical_potentials_from_elements_at_0_K_eV": {"Li": -1.77, "Zn": -1.06}, "in_equilibrium_with": ["elemental Te", "solid Li₂Te from the Materials Project"]}}, "measured": ["Measured on ZnTe (F-43m): defect level above the valence band 60.6 meV, or 0.0606 eV (for Li, acceptor, Zn site).", "Measured on ZnTe (F-43m): defect level above the valence band 60.5 meV (for Li, acceptor).", "Measured on ZnTe (F-43m): defect level above the valence band 60.5 meV, or 0.0605 eV (for Li, acceptor).", "Measured on ZnTe (F-43m): defect level above the valence band 58 meV (for Li, acceptor, cation site).", "Measured on ZnTe (F-43m): defect level above the valence band 60.6 meV (for Li, acceptor, Zn site)."], "structure": {"cell": {"a": 4.288, "c": 7.065}, "sites": [["Zn", "2b", "1/3", "2/3", 0], ["Te", "2b", "1/3", "2/3", 0.3732]], "relaxed_in": "r²SCAN+rVV10", "starting_structure": "a measured one from the Crystallography Open Database"}, "ground_state": {"method": "r²SCAN+rVV10", "program": "our DFT code", "energy_above_hull_meV_per_atom": 6, "magnetic_order": "none"}, "notes_on_the_results": {"notes": ["Aligned by the mean electrostatic potential, HSE06's valence-band top lies 0.25 eV below r²SCAN+rVV10's, and its conduction-band bottom 0.22 eV above r²SCAN+rVV10's, whose gap is 1.88 eV with the supercell's settings. These values leave out spin–orbit coupling, which narrows the ground state's gap by 0.28 eV. Unless it is said below, a deep level stays put while those edges move, so its depth changes by that edge's shift.", "The level (0/−1) is shallow: no deeper state of its hole was found by a search that began in PBEsol, and a hydrogen-like model with a calculated band mass of 0.64 free-electron masses binds it by roughly 0.087 eV.", "At a charge of −1, it has 4 Te at 2.66 Å, where Zn had 4 Te at 2.63 Å.", "With the Fermi level less than 1.43 eV below the conduction-band bottom its energy is below zero, so it would form until it had pushed the Fermi level back.", "The remaining notes are on the crystal's structure and ground state.", "The crystal lies 6 meV per atom above another structure of this formula, a measured one (COD 1540181) in space group F-43m."]}, "run_times": {"this_property": ["Our DFT code, r²SCAN single point, 2 runs (4 atoms): 5 s (108 k-points) and 8 s (486 k-points) on 4 vCPUs (AMD EPYC).", "Our DFT code, r²SCAN single point with band energies, 3 runs (4 atoms): from 5 s (108 k-points, bands at 3 k-points) to 9 s (108 k-points, bands at 64 k-points) on 4 vCPUs (AMD EPYC), summing to 21 s.", "Our DFT code, HSE06 single point with band energies (4 atoms, 108 k-points, bands at 2 k-points): 36 s on 16 vCPUs (AMD EPYC).", "Our DFT code, r²SCAN DFPT Γ-point phonons, permittivity and Born charges with their ground state (4 atoms, 196 k-points, 600-point k-mesh for the density and further k-points of its own for the field's response): 79 s on 4 vCPUs (AMD EPYC).", "pydefect, finite-size charge corrections, 7 runs: 2 s each on 4 vCPUs (AMD EPYC), summing to 14 s.", "Its runs, timed or not, include those on the perfect crystal, and any on an element, but not those behind its hull of competing phases."]}}